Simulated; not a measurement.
{"formula": "KCuZrS3", "space_group": "Cmcm", "property": "large polarons", "method": {"name": "r²SCAN, by Fröhlich's model and Feynman's solution of it, from the band masses, the Born charges and the vibrations at Γ", "program": "dft", "known_error": "In our tests on six simple semiconductors and halides, the electrons' coupling lay within 20% of the value that follows from measurements in five (listed by Devreese, arXiv:cond-mat/0004497) and was half of it in CuCl (whose measured phonon we took from memory), and holes, edges of d or f bands and compounds of Pb, Bi or Po weren't tested."}, "notes": ["Masses are in electron masses, at the polar phonons' energy from each band edge, and α is the Fröhlich coupling. The model leaves out short-range forces, which can trap a carrier whatever its α.", "Here k is in the reciprocal vectors of the cell that is given.", "The remaining notes are on the crystal's structure and ground state.", "r²SCAN puts Cu's and Ag's filled d levels too high, so such a compound's gap is typically 0.6 to 1.1 eV too narrow, and can close."], "caution": "Some of these results are doubtful; see the notes after them.", "structure": {"cell": {"a": 3.753, "b": 14.108, "c": 9.807}, "sites": [["K", "4c", 0, 0.2557, 0.25], ["Cu", "4c", 0, 0.5342, 0.25], ["Zr", "4a", 0, 0, 0], ["S", "4c", 0, 0.9368, 0.25], ["S", "8f", 0, 0.379, 0.5544]], "relaxed_in": "r²SCAN", "starting_structure": "a calculated one from the Materials Project"}, "values": {"electron_frohlich_coupling": null, "electron_polaron_binding_meV": null, "electron_polaron_mass_m_e": null, "hole_frohlich_coupling": 2.27, "hole_polaron_binding_meV": 70, "hole_polaron_mass_m_e": 1.2, "mean_longitudinal_polar_phonon_meV": 31}, "ground_state": {"method": "r²SCAN", "program": "dft", "energy_above_hull_meV_per_atom": 0, "magnetic_order": "none"}, "notes_on_the_results": {"notes": ["ε∞ is 7.10 and ε₀ is 35.6, and 1/ε∞ − 1/ε₀, as a mean over directions, is 0.111. The longitudinal polar modes that screen most lie between 17 and 41 meV.", "Electrons, at the zone-boundary point k = (0, 1, 0): the conductivity mass is 0.75, and α uses ⟨√m⟩² = 1.2. Summed over the polar modes, α is 2.73, and with a mean phonon of 30 meV the length √(ħ/2mω) is 10.1 Å. The polaron is bound by 85.6 meV, and its mass is 1.9. With the band's anisotropy, the coupling is taken to add to the polaron's mass as α = 4.00 would in a round band. By direction and band, the masses run from about 0.29 to 4.6 or more, so one mass stands for them only roughly. None of these numbers for the electrons counts as a value, since in r²SCAN another valley at Γ, or a flat stretch of the band, lies within 0.05 eV of their edge, and the model leaves that out.", "Holes, at Γ: the conductivity mass is 0.62, and α uses ⟨√m⟩² = 0.84. Summed over the polar modes, α is 2.27, and with a mean phonon of 30 meV the length √(ħ/2mω) is 12.3 Å. The polaron is bound by 70.3 meV, and its mass is 1.2. With the band's anisotropy, the coupling is taken to add to the polaron's mass as α = 3.10 would in a round band. By direction and band, the masses run from about 0.27 to 5.9 or more, so one mass stands for them only roughly. At 0.45 Å⁻¹ from this edge the band is still within 0.05 eV of it, where even the heaviest fitted mass would put it 0.13 eV away. So the band is flatter along that way than the model takes it to be, or has another valley there, and these carriers' values are rough.", "With so narrow a calculated gap, ε∞ and a light band's mass can be far off, and the polarons' values with them."]}, "run_times": {"this_property": ["r²SCAN DFPT Γ-point phonons, permittivity and Born charges with their ground state (12 atoms, 120 k-points, 675-point k-mesh for the density and further k-points of its own for the field's response): 2.8 min on 16 vCPUs (AMD EPYC).", "r²SCAN single point with band energies, 2 runs (12 atoms, 120 k-points, bands at 56 k-points): 9 s each on 16 vCPUs (AMD EPYC).", "r²SCAN single point with band energies, 2 runs (12 atoms, 120 k-points, bands at 4 k-points): 14 s each on 4 vCPUs (AMD EPYC).", "Together these used 51 vCPU-minutes."]}}